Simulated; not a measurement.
{"title": "First ligand exchange, on GaN(10-10), with one NH₂ on each top Ga and one H on each top N: HfCl₄ binds at N–H and loses Cl as HCl", "sort": "first ligand exchange", "process": "Steps of this sort occur in a precursor's half-cycle of atomic layer deposition. These molecules and this surface are one of many combinations that were calculated for comparison, and need not be a working process.", "equation": "N–H* + HfCl₄ → N–HfCl₃* + HCl", "notation": "A star marks what is bound to the surface.", "surface": "GaN(10-10), with one NH₂ on each top Ga and one H on each top N", "molecules": ["HfCl₄, hafnium tetrachloride", "HCl, hydrogen chloride"], "series": [{"series": "on several surfaces: HfCl₄ binds at X–H and loses Cl as HCl", "what_changes": "the surface", "here": "GaN(10-10), with one NH₂ on each top Ga and one H on each top N"}, {"series": "on GaN(10-10), with one NH₂ on each top Ga and one H on each top N: MCl₄ binds at N–H and loses Cl as HCl", "what_changes": "the central atom M", "here": "Hf"}, {"series": "on GaN(10-10), with one NH₂ on each top Ga and one H on each top N: HfL₄ binds at N–H and loses L as HL", "what_changes": "the ligand L", "here": "Cl"}], "method": {"slab": "The slab was cut from the bulk crystal, with 4 bilayers and the same ending on its back. That and the lowest 2 bilayers are held. The best arrangements from annealing with the learned potential PET-MAD-S were at most 0.01 eV lower in DFT. The cell has r²SCAN+rVV10's own lattice constants. For this record DFT relaxed all but the 72 held atoms of the slab's 144 (Ga₄₈N₆₀H₃₆), in a periodic cell of 10.85 by 10.35 Å at 118° (0.99 nm²) that is 30 Å high.", "dft": "Plane-wave PAW DFT in our DFT code, with a cutoff of 510 eV (around which the plane waves fade out), the Γ point alone, Gaussian smearing of 0.01 eV and a dipole correction. Each gas is one molecule in a box, at the same cutoff. Structures were converged on r²SCAN+rVV10's own forces, to 0.03 eV/Å unless a doubt says otherwise, by our optimiser, in which a learned potential only chooses the next point. Each energy is then a single point with a search for lower electronic states, magnetic ones included. The values in HSE06-D3(BJ), rev-vdW-DF2, RPBE and ωB97M-V are such single points on r²SCAN+rVV10's structures, and not those methods' own minima or saddles. RPBE has no dispersion term, so can put a state that dispersion binds, as it does a large adsorbed molecule, far too high.", "search": "Paths were searched with the potential PET-MAD (PET-MAD-S 1.6, learned from r²SCAN without spin), with D3(BJ) added. From 30 choices of reacting atoms it relaxed 224 poses with the bonds half made, tried to climb from 32 of them to saddles, and drove the bonds from 20 other starts, and found 28 paths, repeats included. The choices were of these sorts: at an NH₂ bonded to one Ga, with that group's own hydrogen; at an NH₂ bonded to one Ga, with the proton brought to an NH₂ bonded to one Ga; at an NH bonded to three Ga, with that group's own hydrogen; at an NH bonded to three Ga, with the proton brought to an NH₂ bonded to one Ga; at an NH₂ bonded to one Ga, with the proton of a neighbour, an NH bonded to three Ga; at an NH₂ bonded to one Ga, with the proton of a neighbour, an NH₂ bonded to one Ga; at an NH bonded to three Ga, with the proton of a neighbour, an NH₂ bonded to one Ga; at an NH bonded to three Ga, with that group's own hydrogen, from a start that also touches an NH₂ bonded to one Ga; and 3 more. A second learned potential made 174 further searches for saddles and relaxed 200 poses of the adsorbed gas. The path that is given began as the second potential's proposal. 8 of the lowest paths were then tried in DFT. The record gives one that runs downhill from the gas if there is one, and otherwise the lowest, preferring those without side reactions. Each saddle has a negative curvature in DFT, and was followed down on both sides. A lower path, or another reaction altogether, may exist. Any barrier between the gas and the path's start wasn't searched for in DFT.", "zero_point_terms": "They are harmonic, from the vibrations of 13 atoms at and around the reacting bonds, with all the others held. Each is for r²SCAN+rVV10's own states, and needn't suit a method whose value is between others.", "warnings": "The optimiser's points go through the program's interface for dynamics, which can warn of a trajectory's energy whenever the search jumps to an unrelated structure. A real change of electronic state at a given structure shows against its single point, and is then listed as a doubt."}, "known_errors": ["This sort of step missed our check against measurements. Against 4 measured apparent activation energies, of silanes with silica's OH and of water with Al–CH₃, with zero-point terms added, r²SCAN+rVV10 was off by 0.27 eV on average (31% of their mean size), and too low in 2. On the same structures the error was 0.26 eV (30%) in HSE06-D3(BJ), 0.28 eV (33%) in rev-vdW-DF2, 0.48 eV (56%) in RPBE. Of 5 differences over 0.3 eV between those cases, r²SCAN+rVV10 had the right sign in 3, and was off by 0.45 eV (55%) on average. One reference was measured in supercritical CO₂, and one is our slope through two measured rates. No barrier of a metal precursor, or on a nitride, was checked. As a rough test of energies, one molecule's ligand exchanges in r²SCAN+rVV10 released this share of a whole cycle's measured heat, which includes the film's condensation: 72% for Al₂O₃.", "In 97 random steps of this kind, searched with one potential, a second search with twice the tries found a path more than 0.1 eV lower, or one with no barrier, in 16, where barriers averaged 0.9 eV. Three slower ones hadn't ended, and neither search can find a mechanism that wasn't among its routes.", "On our structures, mostly of non-metals, VASP's single points repeated 133 of r²SCAN+rVV10's barriers to 0.008 eV on average (1% of their mean size), and 159 reaction energies to 0.012 eV (1%). A finer k-mesh moved such values by under 0.01 eV on average (under 1%), and by 0.17 eV at most.", "Energies are electronic ones, extrapolated to no smearing, with no zero-point, thermal or entropy terms and no spin–orbit coupling. They hold for this slab and coverage, and the slab's size wasn't varied for this case."], "doubts": ["Some of these results are doubtful; see the notes after them."], "reacting_bonds": {"site_and_mechanism": "at an NH₂ bonded to one Ga, with the proton brought to an NH₂ bonded to one Ga (as the search began, since a pair that it drew together doesn't meet on the path)", "bonds_to_form": ["Hf145–N109"], "bonds_to_break": ["N109–H110", "Hf145–Cl147"], "pairs_that_the_search_drew_together": ["H110–Cl147", "H110–N103"]}, "outcome": "Two saddles were found on the path. The path's largest rise is from the adsorbed complex to the products apart.", "values": [{"quantity": "barrier", "definition": "The energy of saddle 2 less that of the adsorbed complex. It's the path's largest rise from a minimum to a later saddle. The path itself starts 0.13 eV above the latter, and no barrier between those two was calculated.", "eV": {"r²SCAN+rVV10": 0.94, "HSE06-D3(BJ)": 0.86, "rev-vdW-DF2": 0.86, "RPBE": 0.98, "ωB97M-V": 1.05}, "agreement": "The slab's 4 methods with dispersion span 0.19 eV, or 20% of r²SCAN+rVV10's value.", "zero_point_term_to_add_eV": {"r²SCAN+rVV10": -0.04}}, {"quantity": "saddle's energy from the gas", "definition": "The energy of saddle 2 less that of the reactants apart. It's negative where the saddle lies below the gas's level.", "eV": {"r²SCAN+rVV10": -1.52, "HSE06-D3(BJ)": -1.8, "rev-vdW-DF2": -1.2, "RPBE": 0.31, "ωB97M-V": -1.56}, "agreement": "The slab's 4 methods with dispersion agree on the sign, and span 0.60 eV, or 39% of r²SCAN+rVV10's value. RPBE, without dispersion, has the opposite sign to r²SCAN+rVV10.", "zero_point_term_to_add_eV": {"r²SCAN+rVV10": 0.02}}, {"quantity": "reverse barrier", "definition": "The energy of saddle 2 less that of the path's end. It's the largest such rise on the way back from the path's end.", "eV": {"r²SCAN+rVV10": 0.47, "HSE06-D3(BJ)": 0.47, "rev-vdW-DF2": 0.44, "RPBE": 0.35, "ωB97M-V": 0.44}, "agreement": "The slab's 4 methods with dispersion span 0.03 eV, or 6% of r²SCAN+rVV10's value.", "zero_point_term_to_add_eV": {"r²SCAN+rVV10": -0.02}}, {"quantity": "largest rise", "definition": "Each method's own largest rise from one state to a later one, between the reactants and the products, among the states that it calculated. In r²SCAN+rVV10 it's from the adsorbed complex to the products apart.", "eV": {"r²SCAN+rVV10": 2.19, "HSE06-D3(BJ)": 2.13, "rev-vdW-DF2": 2.01, "RPBE": 1.55, "ωB97M-V": 2.23}, "agreement": "The slab's 4 methods with dispersion span 0.22 eV, or 10% of r²SCAN+rVV10's value.", "zero_point_term_to_add_eV": {"r²SCAN+rVV10": -0.2}}, {"quantity": "adsorption energy", "definition": "The energy of the adsorbed complex less that of the reactants apart. It's negative where the gas binds, before it reacts. Only places near the reacting sites were searched.", "eV": {"r²SCAN+rVV10": -2.46, "HSE06-D3(BJ)": -2.66, "rev-vdW-DF2": -2.06, "RPBE": -0.67, "ωB97M-V": -2.61}, "agreement": "The slab's 4 methods with dispersion agree on the sign, and span 0.60 eV, or 24% of r²SCAN+rVV10's value. RPBE, without dispersion, has the same sign as r²SCAN+rVV10.", "zero_point_term_to_add_eV": {"r²SCAN+rVV10": 0.06}}, {"quantity": "reaction energy", "definition": "The energy of the products apart less that of the reactants apart. It's negative where the step releases energy. The surface after was relaxed from this path's end, and may not be in its lowest form.", "eV": {"r²SCAN+rVV10": -0.27, "HSE06-D3(BJ)": -0.53, "rev-vdW-DF2": -0.05, "RPBE": 0.88, "ωB97M-V": -0.38}, "agreement": "The slab's 4 methods with dispersion agree on the sign, and span 0.48 eV, or 178% of r²SCAN+rVV10's value. RPBE, without dispersion, has the opposite sign to r²SCAN+rVV10.", "zero_point_term_to_add_eV": {"r²SCAN+rVV10": -0.14}}, {"quantity": "reaction energy to the lowest product found", "definition": "The same equation's energy, to the lowest product of a separate search over sites and conformers, which a learned potential proposed and DFT relaxed. No path to that product was calculated. This case's series take this value. Its route or site, before it relaxed: at an NH₂ bonded to one Ga, with that group's own hydrogen, from a start that also touches an NH₂ bonded to one Ga. In it N97 is bonded to H99, H98, Ga85 and Hf145; N112 is bonded to H114, Ga90 and Hf145; Hf145 is bonded to N112, N97, Cl148, Cl147 and Cl149.", "eV": {"r²SCAN+rVV10": -0.68, "HSE06-D3(BJ)": -0.93, "rev-vdW-DF2": -0.48, "RPBE": 0.5, "ωB97M-V": -0.8}, "agreement": "The slab's 4 methods with dispersion agree on the sign, and span 0.45 eV, or 66% of r²SCAN+rVV10's value. RPBE, without dispersion, has the opposite sign to r²SCAN+rVV10."}, {"quantity": "reaction energy before anything leaves", "definition": "The energy of the path's end less that of the reactants apart. At the path's end the acid is a salt, with its proton on N103, 2.1 Å from the halide.", "eV": {"r²SCAN+rVV10": -1.99, "HSE06-D3(BJ)": -2.27, "rev-vdW-DF2": -1.64, "RPBE": -0.04, "ωB97M-V": -2.0}, "agreement": "The slab's 4 methods with dispersion agree on the sign, and span 0.63 eV, or 32% of r²SCAN+rVV10's value. RPBE, without dispersion, has the same sign as r²SCAN+rVV10.", "zero_point_term_to_add_eV": {"r²SCAN+rVV10": 0.04}}, {"quantity": "desorption energy of what leaves", "definition": "The energy of the products apart less that of the path's end. It includes the surface's relaxation afterwards, and no barrier to it was searched for. At the path's end the acid is a salt, with its proton on N103, 2.1 Å from the halide.", "eV": {"HSE06-D3(BJ)": 1.74, "rev-vdW-DF2": 1.59, "RPBE": 0.91, "ωB97M-V": 1.62}, "zero_point_term_to_add_eV": {"r²SCAN+rVV10": -0.18}}], "rate_constants": {"about": "log₁₀ of rates in s⁻¹ over one saddle at one site, by harmonic transition-state theory. Each takes its method's energies, and r²SCAN+rVV10's quantum vibrations of the atoms that the zero-point terms cover, with those under 50 cm⁻¹ raised to that. The spread is that of the methods with dispersion. It isn't the whole error, since tunnelling, other paths, anharmonic motion and the other atoms' entropy are left out. None is given where a barrier is too low for the theory, or from a molecule that the method binds by under 3kT. They haven't been checked against measurements, and aren't rates of growth or etching.", "tables": [{"of": "From the adsorbed complex over saddle 2. The molecule can desorb instead, so this doesn't rank gases by how readily they react. The products lie above this saddle, so the whole step can be far slower.", "rates": [{"celsius": 100, "log10_per_second": {"r²SCAN+rVV10": 0.2, "HSE06-D3(BJ)": 1.2, "rev-vdW-DF2": 1.2, "RPBE": -0.4, "ωB97M-V": -1.3}, "spread_in_decades": 2.5}, {"celsius": 200, "log10_per_second": {"r²SCAN+rVV10": 2.7, "HSE06-D3(BJ)": 3.5, "rev-vdW-DF2": 3.6, "RPBE": 2.3, "ωB97M-V": 1.5}, "spread_in_decades": 2.1}, {"celsius": 300, "log10_per_second": {"r²SCAN+rVV10": 4.4, "HSE06-D3(BJ)": 5.1, "rev-vdW-DF2": 5.1, "RPBE": 4.0, "ωB97M-V": 3.4}, "spread_in_decades": 1.7}, {"celsius": 400, "log10_per_second": {"r²SCAN+rVV10": 5.6, "HSE06-D3(BJ)": 6.1, "rev-vdW-DF2": 6.2, "RPBE": 5.2, "ωB97M-V": 4.7}, "spread_in_decades": 1.5}]}, {"of": "Backwards from the path's end over saddle 2. The molecule can desorb instead, so this doesn't rank gases by how readily they react.", "rates": [{"celsius": 100, "log10_per_second": {"r²SCAN+rVV10": 6.3, "HSE06-D3(BJ)": 6.3, "rev-vdW-DF2": 6.8, "RPBE": 8.0, "ωB97M-V": 6.8}, "spread_in_decades": 0.5}, {"celsius": 200, "log10_per_second": {"r²SCAN+rVV10": 7.7, "HSE06-D3(BJ)": 7.7, "rev-vdW-DF2": 8.0, "RPBE": 9.0, "ωB97M-V": 8.0}, "spread_in_decades": 0.3}, {"celsius": 300, "log10_per_second": {"r²SCAN+rVV10": 8.5, "HSE06-D3(BJ)": 8.5, "rev-vdW-DF2": 8.8, "RPBE": 9.6, "ωB97M-V": 8.8}, "spread_in_decades": 0.3}, {"celsius": 400, "log10_per_second": {"r²SCAN+rVV10": 9.2, "HSE06-D3(BJ)": 9.2, "rev-vdW-DF2": 9.4, "RPBE": 10.1, "ωB97M-V": 9.4}, "spread_in_decades": 0.2}]}]}, "notes": ["Where two minima follow each other on the path, the saddle between them wasn't located. They can differ in conformation or in bonding."], "states": {"about": "All of these are r²SCAN+rVV10's, unless a key names another method. An atom's number is its place in the cell, and a bonded neighbour is any atom within about 1.3 times the sum of the covalent radii, which at a saddle can be a mere contact. Energies count from the surface before the step, with any arriving gas far away. An imaginary wavenumber is from DFT's curvature along a direction that the optimiser's model gave, so its size is a lower limit. Stiff vibrations are the harmonic ones above 1300 cm⁻¹, of the atoms around the reacting bonds alone. A slab's gap and edges are those of the whole thin slab at its k-points, surface states and underside included, so they aren't the material's own. Where a molecule has no bound empty level, its LUMO is a state of its box. The dipole is the whole cell's, and is positive where its positive end is on top.", "in_order": [{"state": "the surface before the step", "is": "a minimum", "lengths_Å": {"N109–H110": 1.01, "H110–N103": 3.63}, "stiff_vibrations_per_cm": [1569, 1591, 3426, 3434, 3539, 3541], "bonded_neighbours_Å": {"N103": "H104 1.01, H105 1.02, Ga87 1.89", "N109": "H110 1.01, H111 1.02, Ga89 1.89", "H110": "N109 1.01"}, "bader_charges_e": {"N103": -1.31, "N109": -1.31, "H110": 0.34}, "gap_eV": {"r²SCAN+rVV10": 2.59, "HSE06-D3(BJ)": 3.58}, "band_edges_from_the_vacuum_eV": {"r²SCAN+rVV10": {"highest_filled": -5.07, "lowest_empty": -2.48}, "HSE06-D3(BJ)": {"highest_filled": -5.7, "lowest_empty": -2.12}}, "dipole_e_Å": 0.32}, {"state": "the arriving gas", "is": "a molecule of HfCl₄", "lengths_Å": {"Hf145–Cl147": 2.3}, "bonded_neighbours_Å": {"Hf145": "Cl149 2.30, Cl146 2.30, Cl148 2.30, Cl147 2.30", "Cl147": "Hf145 2.30"}, "bader_charges_e": {"Hf145": 2.39, "Cl147": -0.6}, "homo_lumo_gap_eV": {"r²SCAN+rVV10": 5.88, "HSE06-D3(BJ)": 6.82}}, {"state": "the adsorbed complex", "is": "a minimum off the path, the lowest that was found with the gas whole, which may lie at another site", "energy_eV": -2.46, "lengths_Å": {"Hf145–Cl147": 2.45, "Hf145–N109": 2.32, "Hf145–N100": 2.33}, "stiff_vibrations_per_cm": [1559, 1605, 3407, 3412, 3472, 3544], "bonded_neighbours_Å": {"N100": "H102 1.02, H101 1.02, Ga86 1.93, Hf145 2.33", "N109": "H110 1.02, H111 1.02, Ga89 1.93, Hf145 2.32", "Hf145": "N109 2.32, N100 2.33, Cl149 2.36, Cl146 2.36, Cl148 2.44, Cl147 2.45", "Cl147": "Hf145 2.45"}, "bader_charges_e": {"N100": -1.32, "N109": -1.33, "Hf145": 2.52, "Cl147": -0.69, "sum over the atoms from the gas": -0.16}, "gap_eV": {"r²SCAN+rVV10": 2.62, "HSE06-D3(BJ)": 3.62}, "dipole_e_Å": -0.79, "other_bonds_since_the_reactants": "N100–Hf145 formed"}, {"state": "the path's start", "is": "a minimum", "energy_eV": -2.33, "lengths_Å": {"Hf145–N109": 2.28, "N109–H110": 1.03, "Hf145–Cl147": 2.42, "H110–Cl147": 3.08, "H110–N103": 2.16}, "other_bonds_since_the_reactants": "N100–Hf145 formed"}, {"state": "saddle 1", "is": "a saddle", "energy_eV": -1.88, "lengths_Å": {"Hf145–N109": 2.17, "N109–H110": 1.41, "Hf145–Cl147": 2.45, "H110–Cl147": 3.74, "H110–N103": 1.22}, "angles_deg": {"H110–N109–Hf145": 123, "Cl147–Hf145–N109": 86}, "imaginary_wavenumber_per_cm": 761, "stiff_vibrations_per_cm": [1458, 1616, 1674, 3456, 3467, 3537], "bonded_neighbours_Å": {"N103": "H105 1.02, H104 1.02, H110 1.22, Ga87 1.96", "N109": "H111 1.02, Ga89 1.88, Hf145 2.17", "H110": "N103 1.22", "Hf145": "N109 2.17, N100 2.40, Cl148 2.36, Cl149 2.41, Cl147 2.45, Cl146 2.50", "Cl147": "Hf145 2.45"}, "bader_charges_e": {"N103": -1.24, "N109": -1.45, "H110": 0.51, "Hf145": 2.52, "Cl147": -0.7}, "gap_eV": {"r²SCAN+rVV10": 2.59, "HSE06-D3(BJ)": 3.59}, "dipole_e_Å": -0.99, "other_bonds_since_the_reactants": "N100–Hf145 formed"}, {"state": "intermediate 1", "is": "a minimum", "energy_eV": -1.98, "lengths_Å": {"Hf145–N109": 2.1, "N109–H110": 1.99, "Hf145–Cl147": 2.49, "H110–Cl147": 4.23, "H110–N103": 1.04}, "other_bonds_since_the_reactants": "N100–Hf145 formed"}, {"state": "intermediate 2", "is": "a minimum", "energy_eV": -1.58, "lengths_Å": {"Hf145–N109": 2.03, "N109–H110": 3.26, "Hf145–Cl147": 2.66, "H110–Cl147": 2.43, "H110–N103": 1.03}, "other_bonds_since_the_reactants": "N100–Hf145 formed"}, {"state": "saddle 2", "is": "a saddle", "energy_eV": -1.52, "lengths_Å": {"Hf145–N109": 2.0, "N109–H110": 3.2, "Hf145–Cl147": 3.12, "H110–Cl147": 2.21, "H110–N103": 1.04}, "angles_deg": {"H110–N109–Hf145": 106, "Cl147–Hf145–N109": 69}, "imaginary_wavenumber_per_cm": 66, "stiff_vibrations_per_cm": [1364, 1629, 1667, 2547, 3085, 3426, 3510], "bonded_neighbours_Å": {"N103": "H105 1.02, H110 1.04, H104 1.07, Ga87 1.98", "N109": "H111 1.02, Ga89 1.87, Hf145 2.00", "H110": "N103 1.04", "Hf145": "N109 2.00, N100 2.33, Cl148 2.34, Cl149 2.47, Cl146 2.49, Cl147 3.12", "Cl147": "Hf145 3.12"}, "bader_charges_e": {"N103": -1.26, "N109": -1.48, "H110": 0.47, "Hf145": 2.47, "Cl147": -0.76}, "gap_eV": {"r²SCAN+rVV10": 2.27, "HSE06-D3(BJ)": 3.24}, "dipole_e_Å": -0.94, "other_bonds_since_the_reactants": "N100–Hf145 formed"}, {"state": "the path's end", "is": "a minimum", "energy_eV": -1.99, "lengths_Å": {"Hf145–N109": 1.97, "N109–H110": 3.04, "Hf145–Cl147": 4.33, "H110–Cl147": 2.07, "H110–N103": 1.04}, "stiff_vibrations_per_cm": [1347, 1587, 1669, 2812, 2987, 3189, 3506], "bonded_neighbours_Å": {"N103": "H105 1.02, H110 1.04, H104 1.05, Ga87 1.97", "N109": "H111 1.04, Ga89 1.88, Hf145 1.97", "H110": "N103 1.04", "Hf145": "N109 1.97, N100 2.25, Cl148 2.34, Cl149 2.44, Cl146 2.46", "Cl147": "none"}, "bader_charges_e": {"N103": -1.27, "N109": -1.51, "H110": 0.47, "Hf145": 2.45, "Cl147": -0.76}, "gap_eV": {"r²SCAN+rVV10": 2.21, "HSE06-D3(BJ)": 3.19}, "dipole_e_Å": -0.9, "other_bonds_since_the_reactants": "N100–Hf145 formed"}, {"state": "the surface after the step", "is": "a minimum", "lengths_Å": {"Hf145–N109": 1.95}, "stiff_vibrations_per_cm": [1585, 3278, 3385, 3536], "bonded_neighbours_Å": {"N103": "H105 1.01, H104 1.02, Ga87 1.87", "N109": "H111 1.03, Ga89 1.88, Hf145 1.95", "Hf145": "N109 1.95, N100 2.26, Cl148 2.34, Cl149 2.45, Cl146 2.46"}, "bader_charges_e": {"N103": -1.32, "N109": -1.52, "Hf145": 2.44}, "gap_eV": {"r²SCAN+rVV10": 2.43, "HSE06-D3(BJ)": 3.45}, "band_edges_from_the_vacuum_eV": {"r²SCAN+rVV10": {"highest_filled": -6.71, "lowest_empty": -4.27}, "HSE06-D3(BJ)": {"highest_filled": -7.4, "lowest_empty": -3.95}}, "dipole_e_Å": -0.67, "other_bonds_since_the_reactants": "N100–Hf145 formed"}, {"state": "the leaving gas", "is": "a molecule of HCl", "lengths_Å": {"H110–Cl147": 1.28}, "stiff_vibrations_per_cm": [2974], "bonded_neighbours_Å": {"H110": "Cl147 1.28", "Cl147": "H110 1.28"}, "bader_charges_e": {"H110": 0.29, "Cl147": -0.29}, "homo_lumo_gap_eV": {"r²SCAN+rVV10": 7.77, "HSE06-D3(BJ)": 8.29}}]}, "structures": {"about": "Positions in Å of the reacting groups and the atoms that hold them, with the vacuum along +z. The slab is periodic in its plane, so two bonded atoms may be printed a cell apart. The minima and saddles are r²SCAN+rVV10's.", "the path's start": "Ga87 0.48 9.10 17.61; Ga89 3.29 10.58 17.55; N100 6.25 11.83 19.45; N103 0.76 8.93 19.45; H104 0.07 9.38 20.03; H105 1.00 8.06 19.90; N109 3.50 10.09 19.40; H110 2.54 10.14 19.76; H111 3.66 9.09 19.44; Hf145 4.85 10.89 21.06; Cl146 6.19 8.90 20.47; Cl147 3.53 12.89 20.70; Cl148 3.44 9.76 22.58; Cl149 6.42 11.84 22.57", "saddle 1": "Ga87 0.48 9.12 17.55; Ga89 3.29 10.57 17.57; N100 6.13 11.78 19.45; N103 0.92 9.04 19.46; H104 0.29 9.62 20.01; H105 0.93 8.13 19.92; N109 3.37 9.98 19.35; H110 2.03 9.55 19.54; H111 3.72 9.03 19.35; Hf145 4.57 10.78 20.97; Cl146 6.10 8.86 20.50; Cl147 3.36 12.87 20.59; Cl148 3.19 9.70 22.55; Cl149 6.12 11.79 22.52", "saddle 2": "Ga87 0.49 9.10 17.52; Ga89 3.31 10.57 17.54; N100 6.27 11.76 19.40; N103 0.56 8.68 19.46; H104 -0.36 8.17 19.65; H105 1.32 8.10 19.80; N109 3.72 9.88 19.22; H110 0.63 9.58 19.98; H111 2.81 9.68 19.64; Hf145 4.57 10.88 20.73; Cl146 6.45 9.27 20.94; Cl147 1.53 11.53 20.50; Cl148 3.83 10.15 22.83; Cl149 4.36 13.33 20.93", "the path's end": "Ga87 0.50 9.07 17.49; Ga89 3.28 10.59 17.58; N100 6.42 11.73 19.43; N103 0.66 8.56 19.39; H104 -0.13 7.89 19.59; H105 1.56 8.21 19.69; N109 3.40 10.18 19.41; H110 0.50 9.43 19.94; H111 2.49 10.45 19.81; Hf145 4.76 10.85 20.67; Cl146 6.29 8.93 20.54; Cl147 0.49 11.46 20.37; Cl148 4.09 10.43 22.87; Cl149 4.09 13.19 20.68"}, "notes_on_the_results": {"doubts": ["Intermediate 2 lies 0.41 eV above intermediate 1. No path up to it was converged, so a higher saddle may lie there."]}, "run_times": ["search for the step's paths with the learned potential PET-MAD and D3(BJ) (149 atoms): 5,419 s on 16 vCPUs (Intel Xeon).", "first guesses at the step's saddles with the learned potential PET-MAD and D3(BJ) (149 atoms): 363 s on 16 vCPUs (Intel Xeon).", "searches for saddles and their ends with a learned potential, and not DFT, 3 runs (149 atoms): 31 to 399 s each on one shared H100.", "turning groups about their bonds, with no energies: 4 s on 4 vCPUs (AMD EPYC).", "relaxations with a learned potential, and not DFT, 2 runs (147 to 149 atoms): 36 to 60 s each on one shared H100.", "checks of the proposed structures with the learned potential PET-MAD and D3(BJ), 2 runs (149 atoms): 42 to 455 s each on 8 vCPUs (AMD EPYC).", "r²SCAN+rVV10 relaxation in our DFT code, with the learned potential PET-MAD choosing the steps, 11 runs (144 to 149 atoms): 48 to 160 s each on 16 vCPUs (AMD EPYC, Intel Xeon).", "r²SCAN+rVV10 single point in our DFT code, with a search for lower electronic states, 17 runs (144 to 149 atoms): 43 to 226 s each on 16 vCPUs (AMD EPYC, Intel Xeon).", "r²SCAN+rVV10 relaxation of a molecule in our DFT code, with the learned potential PET-MAD choosing the steps, 2 runs (2 to 5 atoms): 16 to 40 s each on 8 vCPUs (AMD EPYC, Intel Xeon).", "r²SCAN+rVV10 single point of a molecule in our DFT code, with a search for lower electronic states, 2 runs (2 to 5 atoms): 21 to 28 s each on 8 vCPUs (AMD EPYC).", "r²SCAN+rVV10 search for saddles and their ends in our DFT code, with the learned potential PET-MAD choosing the steps (149 atoms): 3,124 s on 16 vCPUs (AMD EPYC).", "search for the lowest product with the learned potential PET-MAD and D3(BJ) (149 atoms): 957 s on 16 vCPUs (AMD EPYC).", "rev-vdW-DF2 single point in our DFT code, with a search for lower electronic states, 2 runs (144 to 147 atoms): 48 to 56 s each on 16 vCPUs (AMD EPYC).", "RPBE single point in our DFT code, with a search for lower electronic states, 2 runs (144 to 147 atoms): 35 to 41 s each on 16 vCPUs (AMD EPYC).", "HSE06-D3(BJ) single point in our DFT code, with a search for lower electronic states, 2 runs (144 to 147 atoms): 18 to 19 s each on one H200.", "ωB97M-V single point in our DFT code, with a search for lower electronic states, 2 runs (144 to 147 atoms): 25 to 28 s each on one H200.", "rev-vdW-DF2 single point of a molecule in our DFT code, with a search for lower electronic states, 2 runs (2 to 5 atoms): 17 to 20 s each on 8 vCPUs (AMD EPYC).", "RPBE single point of a molecule in our DFT code, with a search for lower electronic states, 2 runs (2 to 5 atoms): 10 to 11 s each on 8 vCPUs (AMD EPYC).", "HSE06-D3(BJ) single point of a molecule in our DFT code, with a search for lower electronic states, 2 runs (2 to 5 atoms): 18 to 24 s each on 8 vCPUs (AMD EPYC).", "ωB97M-V single point of a molecule in our DFT code, with a search for lower electronic states, 2 runs (2 to 5 atoms): 41 to 48 s each on 8 vCPUs (AMD EPYC).", "rev-vdW-DF2 single points on 5 structures in our DFT code, with a search for lower electronic states (149 atoms): 309 s on 16 vCPUs (Intel Xeon).", "RPBE single points on 5 structures in our DFT code, with a search for lower electronic states (149 atoms): 218 s on 16 vCPUs (AMD EPYC).", "HSE06-D3(BJ) single points on 5 structures in our DFT code, with a search for lower electronic states (149 atoms): 77 s on one H200.", "ωB97M-V single points on 5 structures in our DFT code, with a search for lower electronic states (149 atoms): 144 s on one H200.", "r²SCAN+rVV10 force constants by finite differences in our DFT code, 6 runs (144 to 149 atoms): 328 to 873 s each on 16 vCPUs (AMD EPYC, Intel Xeon).", "r²SCAN+rVV10 force constants by finite differences in our DFT code, 2 runs (2 to 5 atoms): 39 to 83 s each on 8 vCPUs (AMD EPYC, Intel Xeon)."]}